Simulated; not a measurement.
{"formula": "PtCu6Au5", "space_group": "Immm", "property": "orbital make-up of the electronic states", "method": {"name": "r²SCAN, with Löwdin's projections of the states", "program": "our DFT code", "known_error": "In our tests on 61 crystals, our DFT code and VASP agreed within 0.05 eV on a centre and 1 point on a share nine times in ten, but another choice of orbitals often changes a share by 10 to 60% of itself, and typically moves a centre by 0.1 eV, or by 0.3 for an early metal's d and 0.7 for a metal's p."}, "notes": ["Our DFT code projects the states on free atoms' orbitals, made orthogonal by Löwdin's method, and our own script averages over energy, so counts and shares are approximate.", "A shell's centre is the mean energy of the middle 80% of its filled states, over all its element's atoms, and its marks are the means around their 10% and 90% points. Its count includes its share of the bonds, so a formally empty shell has one too.", "Energies are from the Fermi level, and states are counted down to −12 eV. A shell may have gaps between its marks, so its centre is a mean and needn't be a level. Weight in a distant band can pull a mark far out, and the centre too.", "Densities of states are of both spins, and are converged to about 5%, except beside narrow peaks and in dips. Those at the Fermi level are averaged over about 0.1 eV, so beside a steep edge they take in its tail.", "These states are calculated without spin–orbit coupling, which would split Au 5d and Pt 5d."], "caution": "Some of these results are doubtful; see the notes after them.", "structure": {"cell": {"a": 3.976, "b": 7.252, "c": 11.911}, "sites": [["Pt", "2a", 0, 0, 0], ["Cu", "4h", 0, 0.2541, 0.5], ["Cu", "8l", 0, 0.2478, 0.1642], ["Au", "2d", 0.5, 0, 0.5], ["Au", "4i", 0, 0, 0.3331], ["Au", "4j", 0.5, 0, 0.1663]], "relaxed_in": "r²SCAN", "starting_structure": "a calculated one from the Alexandria database"}, "values": {"filled_shells": {"Pt 5d": {"electrons_per_atom": 9.3, "centre_eV": -3.03, "lower_mark_eV": -5.7, "upper_mark_eV": -1.1}, "Cu 3d": {"electrons_per_atom": 9.8, "centre_eV": -2.47, "lower_mark_eV": -4.4, "upper_mark_eV": -1.5}, "Au 5d": {"electrons_per_atom": 9.7, "centre_eV": -4.94, "lower_mark_eV": -6.6, "upper_mark_eV": -2.3}}, "states_at_the_fermi_level_per_eV_per_atom": 0.24, "mean_states_per_eV_per_atom_in_ranges_from_the_fermi_level": {"−1.5 to 0 eV": 0.62, "−0.3 to 0 eV": 0.25, "0 to 0.3 eV": 0.24, "0 to 1.5 eV": 0.27}, "shares_at_the_fermi_level_percent": {"Cu 3d": 21, "Au 5d": 10, "Pt 5d": 8, "the rest": 61}, "states_at_the_fermi_level_per_eV_per_atom_of_its_element": {"Pt 5d": 0.23, "Cu 3d": 0.099, "Au 5d": 0.057}}, "ground_state": {"method": "r²SCAN", "program": "our DFT code", "energy_above_hull_meV_per_atom": 0, "magnetic_order": "none"}, "notes_on_the_results": {"notes": ["Within 1.5 eV of the Fermi level the density of states, per eV and atom and averaged over about 0.1 eV, is highest (1.53) at the lower end of that range. Within 1.5 eV of the Fermi level it is lowest (0.23) at +0.05 eV.", "The rest of the states lies in shells that aren't named, such as most elements' outer s, or in no orbital, as between the atoms. At the Fermi level it is so large that the named shells are a poor description. Most metals' empty p shells aren't projected on, so their neighbours' counts and shares take in part of that weight."]}, "run_times": {"this_property": ["Our DFT code, r²SCAN single point with density of states (12 atoms, 10×10×10 k-mesh, 17×17×17 k-mesh for the density of states): 87 s on 16 vCPUs (AMD EPYC)."]}}